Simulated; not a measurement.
{"formula": "BaSr4Mo5O15", "space_group": "P4/mmm", "property": "orbital make-up of the electronic states", "method": {"name": "r²SCAN+U (U = 2.7 eV on Mo), with Löwdin's projections of the states", "program": "our DFT code", "known_error": "In our tests on eleven compounds of Cr to Ni, VASP's U, which acts on other orbitals than our DFT code's, gave the d states 1 to 9 points more of the valence edge, in one made the lowest empty state another band's, and moved the d states' centre up by up to 0.4 eV and the anion's p down by up to 0.6 in the five where those were compared, while another choice of orbitals often changes a share by 10 to 60% of itself."}, "notes": ["Our DFT code projects the states on free atoms' orbitals, made orthogonal by Löwdin's method, and our own script averages over energy, so counts and shares are approximate.", "A shell's centre is the mean energy of the middle 80% of its filled states, over all its element's atoms, and its marks are the means around their 10% and 90% points. Its count includes its share of the bonds, so a formally empty shell has one too.", "What a shell has below the lowest energy that is counted, as in the 2s bands of N, O and F, is left out, so its count can be short.", "Energies are from the Fermi level, and states are counted down to −12 eV, or −17 for Ba 5p. A shell may have gaps between its marks, so its centre is a mean and needn't be a level. Weight in a distant band can pull a mark far out, and the centre too.", "The U lowers the filled states of the shell that it acts on and raises the empty ones, so these figures depend on its size.", "Densities of states are of both spins, and are converged to about 5%, except beside narrow peaks and in dips. Those at the Fermi level are averaged over about 0.1 eV, so beside a steep edge they take in its tail.", "The rest of the states lies in shells that aren't named, such as most elements' outer s, or in no orbital, as between the atoms. Most metals' empty p shells aren't projected on, so their neighbours' counts and shares take in part of that weight.", "The empty d shells of Ba and Sr are projected on for the shares, and not for the counts.", "The d shells of Ba and Sr are wide enough to take in part of the neighbours' states, so their weight at the Fermi level can be too high.", "These states are calculated without spin–orbit coupling, which would split Ba 5p.", "The remaining notes are on the crystal's structure and ground state.", "r²SCAN+U can choose the wrong magnetic order, or give one to a crystal that really has none."], "caution": "The crystal's structure or ground state is in some doubt; see the notes after the results.", "structure": {"cell": {"a": 4.054, "c": 19.849}, "sites": [["Ba", "1a", 0, 0, 0], ["Sr", "2g", 0, 0, 0.2012], ["Sr", "2g", 0, 0, 0.4044], ["Mo", "1d", 0.5, 0.5, 0.5], ["Mo", "2h", 0.5, 0.5, 0.1041], ["Mo", "2h", 0.5, 0.5, 0.3025], ["O", "1c", 0.5, 0.5, 0], ["O", "2e", 0, 0.5, 0.5], ["O", "2h", 0.5, 0.5, 0.2074], ["O", "2h", 0.5, 0.5, 0.3982], ["O", "4i", 0, 0.5, 0.1077], ["O", "4i", 0, 0.5, 0.303]], "relaxed_in": "r²SCAN+U (U = 2.7 eV on Mo)", "starting_structure": "a guess, made by putting other elements into another crystal's structure, and relaxing or resizing it with learned potentials"}, "values": {"filled_shells": {"Ba 5p": {"electrons_per_atom": 5.9, "centre_eV": -12.68, "lower_mark_eV": -12.9, "upper_mark_eV": -11.3}, "Mo 4d": {"electrons_per_atom": 3.9, "centre_eV": -4.6, "lower_mark_eV": -7.3, "upper_mark_eV": -0.6}, "O 2p": {"electrons_per_atom": 5.1, "centre_eV": -4.75, "lower_mark_eV": -7.0, "upper_mark_eV": -2.8}}, "states_at_the_fermi_level_per_eV_per_atom": 0.12, "mean_states_per_eV_per_atom_in_ranges_from_the_fermi_level": {"−1.5 to 0 eV": 0.25, "−0.3 to 0 eV": 0.1, "0 to 0.3 eV": 0.16, "0 to 1.5 eV": 0.15}, "shares_at_the_fermi_level_percent": {"Mo 4d": 63, "O 2p": 32, "Sr 4d": 2, "Ba 5d": 1, "the rest": 3}, "states_at_the_fermi_level_per_eV_per_atom_of_its_element": {"Ba 5d": 0.036, "Sr 4d": 0.013, "Mo 4d": 0.38, "O 2p": 0.064}}, "ground_state": {"method": "r²SCAN+U", "program": "our DFT code", "energy_above_hull_meV_per_atom": 29, "magnetic_order": "antiferromagnetic", "kind_of_order_is_decided_in_this_method": false}, "notes_on_the_results": {"notes": ["Within 1.5 eV of the Fermi level the density of states, per eV and atom and averaged over about 0.1 eV, is highest (0.45) at +0.35 eV. It stays above half of that from +0.23 to +0.42 eV. Unaveraged, it is under 0.002, as in a gap or a very light band, from about +0.82 to +1.32 eV.", "The remaining notes are on the crystal's structure and ground state.", "The magnetic order is undecided, since a last start reached a state below the one that is given, and no other orders were tried there.", "Relaxed from bonds that are long and short in turn from ion to ion, which the starting structure's symmetry forbids, the crystal reaches a state with opposed spins that lies 56 meV per Mo below the state that is given. That shifts atoms by up to 0.09 Å, and the gain includes any tilts or other moves that come with it. So it would distort, and the values are the undistorted crystal's.", "The electrons with a U may settle in several states, and this is the lowest that a search found in this cell.", "The crystal comes out as a metal with its U, which suits insulators: a U favours moments, and an order of charges or orbitals that would open a gap can be missed."]}, "run_times": {"this_property": ["Our DFT code, r²SCAN+U single point with density of states, 2 runs (50 atoms, 6×6×6 k-mesh, 12×12×12 k-mesh for the density of states, spin-polarised): 11 min each on 16 vCPUs (AMD EPYC).", "Of these, the runs added for the analysis of the shells (methods run: r²SCAN+U) used 3.0 vCPU-hours.", "Of these, the runs added for the analysis of the Fermi level (methods run: r²SCAN+U) used 3.0 vCPU-hours.", "A calculation may also rest on runs that weren't added for it."]}}